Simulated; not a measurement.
{"material": "amorphous Si₅₇B₃₁Al₁₂ oxynitride with 57% N", "nominal_atomic_percent": {"Al": 5.02, "B": 12.98, "N": 33.14, "O": 25.0, "Si": 23.86}, "how_its_cells_were_made": "The learned potential PET-MAD-S 1.6 cooled 6 melts of about 100 atoms (starting temperature 3800 to 4300 K) at 110 to 120 K/ps, with its pressure corrected to DFT's, to 45% of their starting temperature, and then to 300 K in a few ps. VASP, in r²SCAN+rVV10 without spin, then relaxed each glass's atoms and volume at 0 K. Springs kept the hot anions from pairing. So fast a quench leaves more disorder than a real glass has, and the composition may really crystallise or unmix.", "cell": "Number 5 of 6. One cell's values scatter about the glass's.", "atoms_in_the_cell": {"Al": 5, "B": 13, "N": 34, "O": 26, "Si": 25}, "structure": {"method": "A learned potential's quench, last relaxed in r²SCAN+rVV10 by our DFT code.", "cubic_cell_side_angstrom": 10.795, "positions_angstrom": {"Al": [[8.95, 2.83, 6.48], [0.13, 1.81, 4.83], [9.79, 9.12, 8.68], [8.23, 1.53, 9.1], [0.04, 7.92, 6.28]], "B": [[0.51, 6.58, 8.78], [0.34, 9.09, 4.07], [8.94, 6.14, 9.63], [4.6, 10.13, 1.63], [4.26, 10.33, 4.2], [1.82, 0.07, 4.3], [6.12, 7.6, 7.87], [6.7, 7.9, 1.97], [6.84, 7.97, 4.33], [8.08, 8.63, 10.79], [0.84, 10.01, 10.72], [10.56, 0.66, 10.43], [2.53, 8.94, 5.29]], "N": [[5.08, 10.39, 3.03], [5.7, 4.3, 8.62], [1.14, 5.35, 9.27], [5.54, 9.97, 9.46], [6.83, 8.4, 0.63], [5.58, 7.29, 9.22], [3.41, 8.56, 6.43], [7.79, 10.38, 4.75], [0.63, 10.39, 3.55], [5.05, 10.64, 5.42], [0.27, 2.08, 3.0], [9.79, 8.55, 3.85], [7.32, 8.54, 3.05], [9.05, 0.07, 2.11], [0.73, 0.41, 0.74], [4.18, 8.84, 0.84], [8.14, 9.03, 9.43], [7.85, 0.26, 7.72], [3.42, 6.08, 7.93], [0.25, 6.24, 1.0], [7.04, 1.1, 10.46], [10.09, 7.15, 9.42], [1.93, 3.99, 1.26], [8.33, 3.04, 8.14], [2.92, 9.91, 4.3], [6.04, 6.41, 7.1], [9.62, 1.23, 5.93], [1.18, 8.49, 5.07], [1.04, 7.4, 7.72], [6.32, 8.86, 7.25], [7.7, 6.96, 4.93], [0.11, 10.31, 9.52], [9.46, 1.5, 10.5], [1.23, 8.69, 0.38]], "O": [[6.54, 4.31, 2.73], [3.02, 8.41, 9.25], [8.26, 5.71, 8.55], [9.26, 8.37, 0.75], [10.25, 3.59, 5.5], [10.03, 3.95, 1.64], [9.04, 6.03, 2.8], [9.62, 9.19, 6.82], [5.59, 8.14, 4.82], [4.18, 4.0, 10.73], [10.3, 6.3, 5.28], [4.61, 2.69, 2.14], [4.68, 1.75, 9.33], [7.47, 2.19, 1.88], [5.46, 5.45, 4.66], [1.47, 4.82, 6.5], [7.49, 4.48, 6.29], [6.28, 1.92, 4.09], [0.95, 4.61, 3.74], [8.62, 5.65, 0.09], [3.05, 3.52, 8.38], [4.02, 5.12, 2.45], [5.93, 6.8, 2.26], [2.79, 6.5, 0.29], [4.62, 0.44, 0.84], [1.76, 1.18, 5.07]], "Si": [[6.19, 2.73, 2.67], [1.56, 5.41, 0.24], [5.47, 5.48, 3.04], [2.77, 7.69, 7.8], [6.95, 9.85, 8.5], [8.67, 10.68, 6.27], [4.43, 3.32, 9.27], [5.04, 5.88, 8.37], [5.44, 8.55, 10.41], [5.08, 9.08, 6.1], [0.44, 4.85, 5.26], [10.65, 7.71, 0.27], [6.67, 5.82, 5.68], [5.45, 0.66, 10.25], [0.65, 3.6, 2.41], [3.67, 3.87, 1.47], [2.82, 8.13, 0.08], [9.18, 6.96, 4.1], [2.24, 4.87, 7.98], [7.36, 4.38, 8.03], [9.6, 5.46, 1.39], [8.55, 9.7, 3.3], [8.24, 1.16, 0.89], [6.24, 0.29, 4.3], [10.78, 0.56, 2.28]]}}, "density": {"method": "The volume that VASP's r²SCAN+rVV10 gave after the learned potential's quench.", "known_error": "It was 4% from the measured density (root mean square) in 45 oxide glasses and dense films.", "g_per_cm3": 2.47}, "thermal_conductivity": {"method": "Calculated by the harmonic theory of Allen and Feldman, in r²SCAN+rVV10 without spin, by our plane-wave PAW DFT code. That relaxed the cell's atoms again at its volume, to 0.003 eV/Å, and found its force constants by perturbation theory, at 500 eV and Γ. They were interpolated to 4×4×4 wavevectors, with the long-ranged forces of the Born charges. A mode's diffusivity sums its couplings to the others by the heat flux, and we gave that sum's delta function a Gaussian's standard deviation of 1.8 meV, which is four spacings of the lower half of the modes. The modes have Bose–Einstein statistics, and the structure is frozen at every temperature. Anharmonicity, the long free paths of sound waves, any electrons' heat and a film's interfaces are left out.", "known_error": "It usually reads low, and it failed its check on films. For about 55 bulk oxide glasses at room temperature, it gave a median 0.8 of the measured value, and 0.65 to 1.1 for eight in ten. About a quarter of those were measured as diffusivities, which we multiplied by our own heat capacities. For 19 oxide and nitride films the median was 0.8 too, but that range was 0.5 to 1.6, and it predicted the changes between one laboratory's films no better than assuming none. In–Zn and In–Ga–Zn oxides read 0.45 to 0.75, and no oxide of Hf or Zr could be checked. Other temperatures are nearly unchecked, and the cold values can be much lower still, as Si₃N₄'s was at 100 K.", "at_300_k_w_per_m_k": 1.02, "along_x_y_and_z_at_300_k_w_per_m_k": [1.0, 0.938, 1.12], "by_temperature_w_per_m_k": {"100 K": 0.396, "150 K": 0.62, "200 K": 0.792, "250 K": 0.922, "300 K": 1.02, "400 K": 1.15, "500 K": 1.24, "600 K": 1.29}}, "dielectric_response": {"method": "Perturbation theory in r²SCAN+rVV10 by our DFT code, on a shifted 2×2×2 mesh, with the ions' part from the harmonic modes at Γ. One soft mode can dominate that part in a cell.", "known_error": "These weren't themselves checked against measurements. In 356 oxide cells both constants were a median 2% above those of a method in VASP, whose static constant erred by about 25% against measured oxides. That one was 1.6 to 1.8 times too high for five of nine films with much La or Zr, and only 0.4 to 0.6 of the four highest measured constants, those of Nb₂O₅, SrTa₂O₆, LaLuO₃ and a bismuth borate.", "electronic_dielectric_constant": 3.0, "static_dielectric_constant": 6.15, "mean_born_charges_e": {"Al": 2.65, "B": 1.93, "N": -2.12, "O": -1.82, "Si": 3.24}}, "run_times": ["r²SCAN+rVV10 relaxation, perturbation theory with a field and Allen–Feldman sums in our DFT code (103 atoms): 466 s on 16 vCPUs (AMD EPYC)."]}